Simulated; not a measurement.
{"step": "Si–H + HF → Si–F + H₂", "site": "a dangling bond on Si, backed by two C and one N", "place": "0.6 Å into the 4H-SiC from interface 2, 4H-SiC(11-20) under nitrided SiO₂", "stack": "nitrided SiO₂ on 4H-SiC(11-20)", "series": ["a molecule that takes the H off one passivated site (at H164, a dangling bond on Si, backed by two C and one N) in a stack of nitrided SiO₂ on 4H-SiC(11-20), by the molecule", "the step X–H + HF → X–F + H₂ (X is the site's own atom), at the dangling bonds in a stack of nitrided SiO₂ on 4H-SiC(11-20)"], "model": "The clean cell has 251 atoms and is 10.7 × 10.1 Å in the plane. It repeats 15 Å of 4H-SiC and 12 Å of amorphous SiO₂, with no vacuum. In the plane the 4H-SiC has r²SCAN's lattice constant (a = 3.078 Å). The film is one small, fully bonded network of about 2.3 g/cm³, which stands in for the glass. Each face has seven Si–O and one C–Si bonds to the film, with six threefold N atoms in place of C. The cell is one of 48 networks that were annealed by switching bonds under a model of springs, with four H atoms on chosen sorts of site. The learned potential PET-MAD relaxed the lowest, and r²SCAN chose among eight for a low energy, a clean gap, a small field in the channel and a usual density. The cell was aged until 47 anneals and pushes with PET-MAD proposed nothing that r²SCAN put 0.01 eV lower. r²SCAN then relaxed its atoms and its period. A real interface has many local structures, and this is only one.", "method": "Plane-wave PAW DFT in our DFT code, with waves that fade out about a cutoff of 510 eV and end at 561, the one k-point (¼, ¼, ¼) and 0.01 eV of Gaussian smearing. A model of springs sketched routes for this step, with its possible partners and the sides from which they meet. PET-MAD and another learned potential followed those, and proposed 2 routes. The meta-GGA r²SCAN took a single point at each one's top, and relaxed the ends of the lowest 1, with all atoms free in a fixed lattice. It ran a climbing-image nudged elastic band of five inner images on 1 of them. The screened hybrid HSE06 then relaxed that route's ends and band again. The values in the double range-separated hybrid HISS are single points on HSE06's structures. The values in r²SCAN+rVV10 and the GGA RPBE are single points on r²SCAN's structures. The periodic images of each stage's fitted dipole are removed by this study's own model of layered dielectrics. Every functional's start, top and end were solved with a search for lower electronic states. This is one step at one site of one model, and another mechanism can be lower. The energies have no vibrations, tunnelling or temperature.", "known_errors": "Against 10 measured activation energies of H₂'s reaction with dangling bonds and of the H's loss, with zero-point terms, HSE06 was 0.35 eV off on average (16% of their size). That missed our marks, but beat predicting no change between like cases. The others' mean misses were: HISS 0.36 eV (17%), r²SCAN 0.39 eV (18%). At the Si and Ge of a channel, its barriers counted from H₂ in the gas were on average 0.33 eV too low (21%), and its energies to free an H atom 0.48 eV too high (18%). Some of the measured barriers count from H₂ dissolved in the oxide, which could move that first error by 0.1 eV (6%) either way. Those are all in Si, SiGe, SiC or SiO₂, and no other material's, passivant's or step's energy was checked. In 162 cases drawn at random, a wider search from another seed found a top over 0.1 eV lower in r²SCAN for 11, by up to 1.05 eV (65% of its barrier). In 124 cases, VASP's r²SCAN barrier on the same structures differed by 0.01 eV on average (0.9%). A site alone was relaxed once from the clean stack's structure, with no search for lower forms. ", "conventions": "The reaction energy is the end's less the start's. Each is this route's own local minimum, with the reactants or the products side by side, and their lowest form can lie well under it. Atoms keep their numbers in the clean stack, but for added ones and the site's own H, which follow those, and z runs across the layers. Each near atom is given in one periodic image, so a bond may cross the cell's edge. An IAO charge is an atom's charge in our DFT code's intrinsic atomic orbitals.", "bonds_in_HSE06": {"broken": ["Si1–H252", "F253–H254"], "formed": ["Si1–F253", "H252–H254"]}, "barrier_eV": {"HSE06": 1.39, "HISS": 1.52, "r²SCAN": 1.32, "r²SCAN+rVV10": 1.32, "RPBE": 1.12}, "reverse_barrier_eV": {"HSE06": 2.01, "HISS": 2.17, "r²SCAN": 2.01, "r²SCAN+rVV10": 2.0, "RPBE": 1.88}, "reaction_energy_eV": {"HSE06": -0.61, "HISS": -0.64, "r²SCAN": -0.69, "r²SCAN+rVV10": -0.67, "RPBE": -0.76}, "eV over the neutral passivated site alone and HF in the gas": {"start": {"HSE06": 0.73, "HISS": 0.63, "r²SCAN": 0.54, "r²SCAN+rVV10": 0.36, "RPBE": 1.31}, "top": {"HSE06": 2.12, "HISS": 2.16, "r²SCAN": 1.86, "r²SCAN+rVV10": 1.68, "RPBE": 2.43}, "end": {"HSE06": 0.12, "HISS": -0.01, "r²SCAN": -0.16, "r²SCAN+rVV10": -0.31, "RPBE": 0.55}}, "eV over the neutral passivated site alone and H₂ in the gas": {"start": {"HSE06": 1.88, "HISS": 1.84, "r²SCAN": 1.92, "r²SCAN+rVV10": 1.8, "RPBE": 2.35}, "top": {"HSE06": 3.27, "HISS": 3.37, "r²SCAN": 3.24, "r²SCAN+rVV10": 3.12, "RPBE": 3.47}, "end": {"HSE06": 1.26, "HISS": 1.2, "r²SCAN": 1.22, "r²SCAN+rVV10": 1.13, "RPBE": 1.59}}, "reaction_energy_between_the_separated_parts_eV": {"HSE06": -1.15, "HISS": -1.21, "r²SCAN": -1.38, "r²SCAN+rVV10": -1.44, "RPBE": -1.04}, "agreement_of_the_functionals": {"spread_of_the_barrier": "0.40 eV, or 29% of HSE06's barrier", "all_give_the_reaction_energy_one_sign": true}, "paths": {"HSE06": {"distance_along_it_angstrom": [0.0, 1.56, 3.47, 4.11, 6.09, 7.49, 9.05], "uncorrected_energy_eV": [0.0, 0.01, 0.24, 0.28, 1.39, -0.14, -0.61], "lengths_angstrom": {"Si1–H252": [1.47, 1.46, 1.46, 1.47, 1.65, 2.38, 2.93], "Si1–F253": [4.33, 3.21, 3.45, 3.38, 2.07, 1.62, 1.59], "H252–H254": [2.72, 2.49, 1.39, 1.29, 0.93, 0.73, 0.73], "F253–H254": [0.95, 0.96, 0.93, 0.93, 1.19, 1.85, 2.54]}}, "r²SCAN": {"distance_along_it_angstrom": [0.0, 1.25, 2.29, 4.17, 6.24, 7.62, 9.08], "uncorrected_energy_eV": [0.0, 0.06, 0.32, 0.2, 1.32, -0.27, -0.69], "lengths_angstrom": {"Si1–H252": [1.48, 1.46, 1.48, 1.47, 1.64, 2.4, 2.91], "Si1–F253": [4.32, 3.4, 3.79, 3.39, 2.09, 1.62, 1.59], "H252–H254": [2.7, 2.5, 1.75, 1.27, 0.94, 0.73, 0.73], "F253–H254": [0.96, 0.97, 0.93, 0.94, 1.18, 1.87, 2.53]}}}, "hydrogen's_vibrations_in_r²SCAN": {"moving_atoms_with_all_others_held": ["H252", "H254"], "harmonic_modes_per_cm": {"start": [786, 792, 807, 819, 2225, 3164], "top": ["563i", 394, 1023, 1248, 1742, 2293], "end": [438, 468, 645, 667, 911, 4567]}, "zero_point_energy_to_add_eV": {"barrier": {"H": -0.117, "D": -0.083}, "reverse_barrier": {"H": -0.062, "D": -0.044}, "reaction_energy": {"H": -0.056, "D": -0.039}}}, "rates": {"about": "Estimates as (kT/h) exp(−barrier/kT), with any zero-point term above, and with no entropy or tunnelling. They are for atoms that already lie as at that end, so the supply of a reactant isn't in them. A barrier under 0.15 eV has none, nor has a path with no top between its ends, or an end that is held or that lies over a dip. The isotope ratio is from the harmonic partition functions of the modes above. An error of 0.1 eV is a factor of 18 at 125 °C, and of 6 at 400 °C.", "forward at 125 °C": {"log10_per_second": {"HSE06": -3.2, "HISS": -4.8, "r²SCAN": -2.3, "r²SCAN+rVV10": -2.3, "RPBE": 0.2}, "spread_in_decades": 5.0, "rate_over_that_with_D_for_every_moving_H": 2.9}, "forward at 400 °C": {"log10_per_second": {"HSE06": 3.6, "HISS": 2.6, "r²SCAN": 4.1, "r²SCAN+rVV10": 4.1, "RPBE": 5.6}, "spread_in_decades": 3.0, "rate_over_that_with_D_for_every_moving_H": 2.1}, "reverse at 125 °C": {"log10_per_second": {"HSE06": -11.7, "HISS": -13.8, "r²SCAN": -11.7, "r²SCAN+rVV10": -11.6, "RPBE": -10.1}, "spread_in_decades": 3.7, "rate_over_that_with_D_for_every_moving_H": 2.4}, "reverse at 400 °C": {"log10_per_second": {"HSE06": -1.4, "HISS": -2.6, "r²SCAN": -1.4, "r²SCAN+rVV10": -1.4, "RPBE": -0.5}, "spread_in_decades": 2.1, "rate_over_that_with_D_for_every_moving_H": 2.1}}, "electrons_in_HSE06": {"gap of 4H-SiC, eV": 3.13, "start": {"iao_charges": {"H252": -0.11, "F253": -0.5, "H254": 0.43, "Si1": 1.02}}, "top": {"iao_charges": {"H252": -0.11, "F253": -0.54, "H254": 0.3, "Si1": 1.24}}, "end": {"iao_charges": {"H252": -0.01, "F253": -0.53, "H254": 0.0, "Si1": 1.44}}}, "ends_in_HSE06": {"start": [{"atom": "H252", "bonds_angstrom": {"Si1": 1.475}}, {"atom": "F253", "bonds_angstrom": {"H254": 0.949}}, {"atom": "H254", "bonds_angstrom": {"F253": 0.949}}, {"atom": "Si1", "bonds_angstrom": {"H252": 1.475, "N2": 1.773, "C20": 1.901, "C8": 1.918}, "bond_angles_degrees": [106.5, 106.7, 108.2, 109.4, 110.7, 115.2]}], "end": [{"atom": "H252", "bonds_angstrom": {"H254": 0.731}}, {"atom": "F253", "bonds_angstrom": {"Si1": 1.589}}, {"atom": "H254", "bonds_angstrom": {"H252": 0.731}}, {"atom": "Si1", "bonds_angstrom": {"F253": 1.589, "N2": 1.753, "C20": 1.886, "C8": 1.909}, "bond_angles_degrees": [101.9, 107.7, 108.7, 109.5, 111.3, 117.2]}]}, "near_atoms_in_HSE06_angstrom": {"start": {"H254": [-2.51, 0.48, 0.18], "H252": [0.21, 0.3, 0.15], "F253": [-2.91, 0.94, -0.55], "Si1": [0.96, 0.6, 1.38], "O207": [-1.7, -1.94, 0.11], "O245": [1.45, -1.27, -1.84], "C20": [0.05, -0.16, 2.87], "O229": [1.01, 1.21, -2.44], "N2": [0.9, 2.36, 1.59], "C8": [2.72, -0.15, 1.31], "O197": [-2.06, -0.66, -2.26], "Si179": [-1.89, -2.05, -1.49], "N16": [-2.8, -0.15, 1.67], "N6": [1.03, -2.75, 1.58], "O210": [-1.23, 2.88, -0.11], "Si29": [-1.73, 0.49, 2.93], "Si11": [-0.67, 3.12, 1.4], "O192": [-0.63, -2.82, -2.13], "Si15": [-2.62, -1.9, 1.45], "Si7": [2.66, -2.11, 1.33], "Si180": [0.88, -2.58, -2.58], "Si168": [-1.7, 3.4, -1.57], "O250": [3.22, -2.91, -0.02], "Si17": [1.84, 2.99, 2.93], "Si33": [0.94, 0.47, 4.45], "O237": [-3.11, 2.82, -2.1], "O201": [1.82, -3.8, -2.16], "Si21": [3.59, 0.46, 2.93], "Si9": [-4.41, 0.56, 1.53], "Si5": [0.97, -4.51, 1.49], "N10": [-4.45, 2.31, 1.64], "O223": [-5.32, 0.1, 0.24]}, "top, those over 0.1 Å from the start": {"H254": [0.0, 0.0, 0.0], "H252": [0.83, -0.42, 0.08], "F253": [-0.81, 0.79, 0.35], "O197": [-2.31, -0.51, -2.1], "Si179": [-2.0, -1.96, -1.48], "O210": [-1.38, 3.08, -0.1], "O192": [-0.74, -2.61, -2.25], "O237": [-3.16, 2.72, -2.05], "O201": [1.65, -3.82, -2.13]}, "end, those over 0.1 Å from the start": {"H254": [0.37, -2.13, -0.11], "H252": [0.63, -1.57, -0.51], "F253": [0.14, 0.39, 0.08], "O207": [-1.78, -2.06, 0.07], "O245": [1.71, -1.3, -2.08], "O229": [1.08, 1.19, -2.51], "O197": [-2.34, -0.51, -2.1], "Si179": [-1.97, -1.96, -1.53], "N6": [1.06, -2.81, 1.68], "O210": [-1.34, 2.84, -0.07], "O192": [-0.69, -2.52, -2.34], "Si180": [0.87, -2.53, -2.69], "O237": [-3.15, 2.68, -2.02], "O201": [1.63, -3.83, -2.13]}}, "run_times": ["r²SCAN relaxation in our DFT code (251 atoms): 35 s on 16 vCPUs (AMD EPYC).", "r²SCAN single point with a search for lower states in our DFT code, 2 runs (251 atoms): 76 to 88 s each on 16 vCPUs (AMD EPYC).", "sketches of the reaction's routes from a model of springs: 3 s on 2 vCPUs (AMD EPYC).", "searches for saddles and their ends with a learned potential, and not DFT (253 atoms): 33 s on one shared H100.", "r²SCAN single point in our DFT code, 2 runs (253 atoms): 85 to 131 s each on 16 vCPUs (Intel Xeon, Intel Xeon Platinum 8259CL).", "r²SCAN relaxation of a reaction's end in our DFT code, 3 runs (251 to 253 atoms): 44 to 135 s each on 16 vCPUs (AMD EPYC, Intel Xeon).", "search of the reaction's routes with the learned potential PET-MAD (253 atoms): 1,031 s on 16 vCPUs (AMD EPYC).", "r²SCAN elastic band in our DFT code (253 atoms): 2,915 s on 16 vCPUs (Intel Xeon).", "r²SCAN single point with a search for lower states in our DFT code, 3 runs (253 atoms): 11 s each on one H100.", "HSE06 relaxation in our DFT code (251 atoms): 246 s on 16 vCPUs (AMD EPYC).", "HSE06 single point with a search for lower states in our DFT code (251 atoms): 25 s on one H200.", "HSE06 relaxation of a reaction's end in our DFT code, 2 runs (253 atoms): 13 to 18 s each on one H100.", "HSE06 elastic band in our DFT code (253 atoms): 127 s on one H100.", "HSE06 single point with a search for lower states in our DFT code, 3 runs (253 atoms): 28 to 31 s each on one H100.", "HSE06 relaxation of a reaction's end in our DFT code (251 atoms): 132 s on 16 vCPUs (AMD EPYC).", "HSE06 single point with a search for lower states in our DFT code (251 atoms): 993 s on 16 vCPUs (Intel Xeon).", "HISS single point with a search for lower states in our DFT code, 3 runs (253 atoms): 51 to 73 s each on one H100.", "HISS single point with a search for lower states in our DFT code (251 atoms): 45 s on one H200.", "HISS single point with a search for lower states in our DFT code (251 atoms): 803 s on 16 vCPUs (AMD EPYC).", "RPBE single point with a search for lower states in our DFT code, 3 runs (253 atoms): 9 to 12 s each on one H100.", "RPBE single point with a search for lower states in our DFT code, 2 runs (251 atoms): 72 to 80 s each on 16 vCPUs (AMD EPYC, Intel Xeon).", "r²SCAN+rVV10 single point with a search for lower states in our DFT code, 3 runs (253 atoms): 10 to 13 s each on one H100.", "r²SCAN+rVV10 single point with a search for lower states in our DFT code, 2 runs (251 atoms): 129 to 170 s each on 16 vCPUs (AMD EPYC, AMD EPYC 9755).", "r²SCAN displacements of hydrogen in our DFT code, 3 runs (253 atoms): 237 to 1,786 s each on 16 vCPUs (AMD EPYC, Intel Xeon)."]}